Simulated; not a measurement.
{"formula": "CuGa2AsS2", "space_group": "I-4m2", "property": "Seebeck coefficient against doping and temperature", "of": {"carriers": "holes"}, "method": {"name": "Boltzmann equation at a constant relaxation time, on HSE06's bands with spin–orbit coupling, as our own script fitted them to its levels and r²SCAN's", "program": "The DFT code and BoltzTraP2 26.3.1", "known_error": "In our tests on 16 doped crystals with gaps under 1 eV in r²SCAN, it missed 66 measured coefficients by 20 μV/K in the median, and nine in ten by under 70. Our checks add no k-points between the lines that a note describes, so a value can occasionally be off by several times what they show, above all where many bands cross near an edge, as in a supercell."}, "notes": ["Each mass is that of one parabolic band with as many holes and the same conductivity or Seebeck coefficient.", "The values without an axis are for grains of all orientations side by side.", "While one sign of carrier conducts, the coefficient depends on how the relaxation time changes with energy, and not on its length. The second set of values has scattering in proportion to the density of states, which in doped crystals missed measurements by more, nearly always falling short, and sometimes had the wrong sign.", "Doping only moves the Fermi level in the static crystal's bands, which is crude at 10²¹ per cm³. Phonon drag and polarons are left out, and whether the crystal can be so doped or so heated isn't calculated.", "The remaining notes are on the crystal's structure and ground state.", "r²SCAN puts Cu's and Ag's filled d levels too high, so such a compound's gap is typically 0.6 to 1.1 eV too narrow, and can close."], "structure": {"cell": {"a": 3.841, "c": 16.24}, "sites": [["Cu", "2a", 0, 0, 0], ["Ga", "4e", 0, 0, 0.3393], ["As", "2c", 0, 0.5, 0.25], ["S", "4f", 0, 0.5, 0.5782]], "relaxed_in": "r²SCAN", "starting_structure": "a calculated one, made by putting other elements into a structure from the Materials Project or the Crystallography Open Database and relaxing it with the learned potential PET-OMat"}, "values": {"net_doping_per_cm3": [1e+18, 1e+19, 1e+20, 1e+21], "seebeck_coefficient_microvolt_per_K": {"300 K": [498, 306, 151, 56], "600 K": [632, 435, 250, 102], "900 K": [696, 503, 310, 139]}, "seebeck_coefficient_with_scattering_by_density_of_states_microvolt_per_K": {"300 K": [358, 181, 66, 24], "600 K": [513, 318, 151, 47], "900 K": [505, 398, 214, 73]}, "seebeck_coefficient_by_axis_microvolt_per_K": {"a": {"300 K": [492, 300, 145, 57], "600 K": [627, 431, 247, 107], "900 K": [697, 504, 312, 146]}, "c": {"300 K": [515, 323, 168, 53], "600 K": [643, 446, 257, 91], "900 K": [692, 499, 304, 120]}}, "conductivity_over_relaxation_time_1e18_per_ohm_m_s": {"300 K": [0.054, 0.53, 4.5, 37], "600 K": [0.043, 0.43, 4.1, 35], "900 K": [0.038, 0.37, 3.7, 32]}, "conductivity_over_relaxation_time_by_axis_1e18_per_ohm_m_s": {"a": {"300 K": [0.062, 0.6, 4.9, 38], "600 K": [0.047, 0.46, 4.4, 37], "900 K": [0.041, 0.4, 3.9, 35]}, "c": {"300 K": [0.039, 0.38, 3.6, 34], "600 K": [0.035, 0.35, 3.5, 30], "900 K": [0.031, 0.31, 3.1, 26]}}, "undoped_seebeck_coefficient_microvolt_per_K": {"600 K": -518, "900 K": -344}, "undoped_seebeck_coefficient_with_scattering_by_density_of_states_microvolt_per_K": {"600 K": -953, "900 K": -635}, "undoped_seebeck_coefficient_by_axis_microvolt_per_K": {"a": {"600 K": -506, "900 K": -340}, "c": {"600 K": -548, "900 K": -356}}, "undoped_conductivity_over_relaxation_time_1e18_per_ohm_m_s": {"600 K": 6e-05, "900 K": 0.0048}, "undoped_conductivity_over_relaxation_time_by_axis_1e18_per_ohm_m_s": {"a": {"600 K": 6.3e-05, "900 K": 0.0051}, "c": {"600 K": 5.2e-05, "900 K": 0.0042}}, "undoped_carriers_of_each_sign_per_cm3": {"600 K": 310000000000000.0, "900 K": 2.8e+16}, "fermi_level_below_the_valence_band_top_eV": {"300 K": [-0.07, -0.01, 0.07, 0.24], "600 K": [-0.22, -0.1, 0.03, 0.22], "900 K": [-0.41, -0.23, -0.04, 0.19]}, "conductivity_mass_in_electron_masses": {"300 K": [0.52, 0.53, 0.63, 0.77], "600 K": [0.66, 0.66, 0.69, 0.81], "900 K": [0.75, 0.75, 0.77, 0.88]}, "seebeck_mass_in_electron_masses": {"300 K": [1.0, 1.1, 1.3, 1.9], "600 K": [1.5, 1.5, 1.6, 1.8], "900 K": [1.7, 1.7, 1.7, 1.8]}, "highest_power_factor_over_relaxation_time_1e10_W_per_m_K2_s": {"300 K": 13, "600 K": 38, "900 K": 62}, "doping_at_that_power_factor_per_cm3": {"300 K": 4e+20, "600 K": 6e+20, "900 K": 9e+20}, "seebeck_coefficient_at_that_power_factor_microvolt_per_K": {"300 K": 90, "600 K": 128, "900 K": 149}, "with_a_coefficient_of_at_least_100_microvolt_per_K": {"highest_power_factor_over_relaxation_time_1e10_W_per_m_K2_s": {"300 K": 13}, "doping_at_that_power_factor_per_cm3": {"300 K": 3e+20}, "seebeck_coefficient_at_that_power_factor_microvolt_per_K": {"300 K": 101}}, "gap_of_these_bands_eV": 1.14}, "ground_state": {"method": "r²SCAN", "program": "dft", "energy_above_hull_meV_per_atom": 39, "magnetic_order": "none"}, "notes_on_the_results": {"notes": ["The bands are r²SCAN's, corrected by a fit to HSE06's own levels at 54 k-points. Near the edges the fit misses a point that is left out of it by about 12 meV, on average.", "The bands have a gap of 1.14 eV, against a gap of 0.40 eV in r²SCAN with spin–orbit coupling.", "Within 0.3 eV of their top, the valence bands have maxima at Γ (one valley), at Γ (one valley, 0.03 eV lower) and at Γ (one valley, 0.18 eV lower).", "The sums count the calculated bands' states within 1.2 eV of the band edges, with BoltzTraP2's limit on the Fermi function's argument (fd._FD_XMAX) set to 60. For the second set, our script finds the mean squared velocity at each energy in bins of 0.005 meV, on up to eight randomly shifted k-meshes.", "BoltzTraP2 interpolated the bands from 452 k-points that symmetry leaves distinct, and misses further points near the edges by about 1 meV. The crystal's lattice planes lie up to 8.1 Å apart, so each k-point near a band edge was put on a line of 16 across the zone, at right angles to those planes. As a check, the sums were repeated with lines of half as many, and with a Fourier series that is smoother from one line to the next, each time with other random shifts. That changes the given tables of Seebeck coefficients and conductivities by 2% or less, with a coefficient's size taken as at least 86 μV/K and at most 500.", "At 900 K and light doping, the undoped crystal's own electrons and holes shrink the second set's values. Those values then hang on the gap.", "The undoped values hang on the gap, and the coefficient above all on the assumption that electrons and holes have the same relaxation time. At 600 and 900 K they hold only for a perfect crystal, since a real one's defects can outnumber so few carriers. At 300 K so few carriers cross the gap that they aren't given.", "The highest power factor is sought among the dopings of 10¹⁷ to 10²¹ per cm³ that give the coefficient the carriers' own sign, and leave the Fermi level within 0.5 eV of the gap. At 300 K its coefficient is under 100 μV/K in size, so the carriers' own conduction of heat would leave a poor thermoelectric."]}, "run_times": {"this_property": ["r²SCAN+SOC single point with band energies, 5 runs (6 atoms, 144 k-points): from 15 s (bands at 48 k-points) to 50 s (bands at 139 k-points) on 16 vCPUs, summing to 2.5 min.", "r²SCAN+SOC single point with band energies, 3 runs (6 atoms, 144 k-points): from 17 s (bands at 4 k-points) to 22 s (bands at 12 k-points) on 4 vCPUs (AMD EPYC), summing to 58 s.", "Gaussian-process model of a hybrid's correction to the bands, 4 runs: 1 to 2 s each on 4 vCPUs (AMD EPYC), summing to 6 s.", "HSE06+SOC single point with band energies, 3 runs (6 atoms, 75 k-points, light settings): from 90 s (bands at 12 k-points) to 93 s (bands at 18 k-points) on 16 vCPUs (AMD EPYC), summing to 4.6 min.", "BoltzTraP2, band interpolation and Boltzmann transport, 3 runs (6 atoms, 8 bands): from 21 s to 29 s (both of those: 452 irreducible k-points) on 4 vCPUs (AMD EPYC), summing to 77 s.", "BoltzTraP2, band interpolation and search for valleys (6 atoms, 8 bands, 180 irreducible k-points): 13 s on 4 vCPUs (AMD EPYC).", "Together these used 2.0 vCPU-hours."]}}